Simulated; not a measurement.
{"formula": "La3AlTe6", "space_group": "Cmc2_1", "property": "large polarons", "method": {"name": "r²SCAN+rVV10, by Fröhlich's model and Feynman's solution of it, from the band masses, the Born charges and the vibrations at Γ, with the response to a field in r²SCAN", "program": "dft", "known_error": "In our tests on six simple semiconductors and halides, the electrons' coupling lay within 20% of the value that follows from measurements in five (listed by Devreese, arXiv:cond-mat/0004497) and was half of it in CuCl (whose measured phonon we took from memory), and holes, edges of d or f bands and compounds of Pb, Bi or Po weren't tested."}, "notes": ["Spin–orbit coupling is left out. Where an edge is made of the levels of Te, other than s levels, it can change that carrier's mass severalfold, and the other values change with the mass.", "Masses are in electron masses, at the polar phonons' energy from each band edge, and α is the Fröhlich coupling. The model leaves out short-range forces, which can trap a carrier whatever its α.", "Here k is in the reciprocal vectors of the cell that is given.", "The remaining notes are on the crystal's structure and ground state.", "The gap in r²SCAN+rVV10 is typically 20 to 30% too narrow, by our tests.", "With spin–orbit coupling a gap in r²SCAN+rVV10 is usually too narrow, so it needn't be nearer the real one than the gap without."], "caution": "Some of these results are doubtful; see the notes after them.", "structure": {"cell": {"a": 12.517, "b": 15.355, "c": 7.452}, "sites": [["La", "4a", 0, 0.0986, 0], ["La", "8b", 0.1807, 0.4026, 0.1063], ["Al", "4a", 0, 0.2975, 0.647], ["Te", "4a", 0, 0.2789, 0.2981], ["Te", "4a", 0, 0.458, 0.7836], ["Te", "8b", 0.1626, 0.0357, 0.3024], ["Te", "8b", 0.1676, 0.2359, 0.8146]], "relaxed_in": "r²SCAN+rVV10", "starting_structure": "a calculated one from the Alexandria database"}, "values": {"electron_frohlich_coupling": 1.19, "electron_polaron_binding_meV": 25, "electron_polaron_mass_m_e": 0.81, "hole_frohlich_coupling": 1.07, "hole_polaron_binding_meV": 23, "hole_polaron_mass_m_e": 0.64, "mean_longitudinal_polar_phonon_meV": 21}, "ground_state": {"method": "r²SCAN+rVV10", "program": "dft", "energy_above_hull_meV_per_atom": 30, "magnetic_order": "none"}, "notes_on_the_results": {"notes": ["ε∞ is 7.95 and ε₀ is 13.6, and 1/ε∞ − 1/ε₀, as a mean over directions, is 0.0522. The longitudinal polar modes that screen most lie between 15 and 37 meV.", "Electrons, at the zone-boundary point k = (0, 1, 0): the conductivity mass is 0.60, and α uses ⟨√m⟩² = 0.78. Summed over the polar modes, α is 1.19, and with a mean phonon of 21 meV the length √(ħ/2mω) is 15.2 Å. The polaron is bound by 25.3 meV, and its mass is 0.81. With the band's anisotropy, the coupling is taken to add to the polaron's mass as α = 1.61 would in a round band. By direction and band, the masses run from about 0.26 to 2.7 or more, so one mass stands for them only roughly.", "Holes, at Γ: the conductivity mass is 0.49, and α uses ⟨√m⟩² = 0.63. Summed over the polar modes, α is 1.07, and with a mean phonon of 21 meV the length √(ħ/2mω) is 17.1 Å. The polaron is bound by 22.5 meV, and its mass is 0.64. With the band's anisotropy, the coupling is taken to add to the polaron's mass as α = 1.41 would in a round band. By direction and band, the masses run from about 0.23 to 2.9 or more, so one mass stands for them only roughly.", "With so narrow a calculated gap, ε∞ and a light band's mass can be far off, and the polarons' values with them.", "The remaining notes are on the crystal's structure and ground state.", "The ground state's band edges weren't searched for again with spin–orbit coupling, so its gap with that may be too wide."]}, "run_times": {"this_property": ["r²SCAN+rVV10 finite-difference Γ-point phonons with their ground state (20 atoms, 24 k-points): 6.4 min on 16 vCPUs (AMD EPYC).", "r²SCAN DFPT permittivity and Born charges with their ground state (20 atoms, 24 k-points, further k-points of its own for the field's response): 4.3 min on 16 vCPUs (Intel Xeon).", "r²SCAN+rVV10 single point with band energies, 6 runs (20 atoms, 3×3×3 k-mesh): from 10 s (bands at 11 k-points) to 58 s (bands at 56 k-points) on 16 vCPUs, summing to 2.3 min.", "Together these used 3.5 vCPU-hours."]}}